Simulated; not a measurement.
{"formula": "ZnAlAsS", "space_group": "R3m", "property": "point defect", "of": {"defect": "As vacancy"}, "method": {"name": "HSE06 supercell at one k-point, with the atoms held where r²SCAN left them after a search in PBEsol, and corrected for its size", "program": "VASP 6.6.1, with our DFT code for the band gap and the permittivities, and pydefect 0.10.1 for the correction", "known_error": "Seven anion vacancies' levels were 0.5 eV from measured ones on average."}, "notes": ["Charges from +3 to −3 were calculated, in a supercell of 48 atoms whose images lie 10.4 Å apart. There, at one mean-value k-point, away from Γ, VASP relaxed 19 defect structures with PBEsol, and then, with r²SCAN, the best at each charge that the defect held. A relaxation stops, often at its first step in the second functional, once it is predicted to gain under 4 meV more in the first or 8 meV in the second, and that gain is counted. One that runs out of steps may have up to 50 meV left. The size correction (after Kumagai and Oba) uses a static permittivity of 9.5 to 9.9 by axis.", "Only the nearest neighbours are listed, so longer bonds may be left out.", "The remaining notes are on the crystal's structure and ground state.", "The gap in r²SCAN is typically 20 to 30% too narrow, by our tests."], "caution": "Some of these results are doubtful; see the notes after them.", "structure": {"cell": {"a": 3.932, "c": 19.068}, "sites": [["Zn", "3a", 0, 0, 0], ["Al", "3a", 0, 0, 0.4972], ["As", "3a", 0, 0, 0.8733], ["S", "3a", 0, 0, 0.3762]], "relaxed_in": "r²SCAN", "starting_structure": "a calculated one from the Alexandria database"}, "values": {"host_band_gap_eV": 2.27, "stable_charges": [3, 1, -1], "further_charges_may_be_stable": true, "transition_levels": [{"charges": "+3/+1", "above_valence_band_eV": 0.31, "below_conduction_band_eV": 1.96}, {"charges": "+1/-1", "above_valence_band_eV": 1.26, "below_conduction_band_eV": 1.01}]}, "ground_state": {"method": "r²SCAN", "program": "our DFT code", "energy_above_hull_meV_per_atom": 3, "magnetic_order": "none"}, "notes_on_the_results": {"notes": ["VASP then ran HSE06 on seven of the defect's structures and on the perfect cell, with the atoms held. Those are the states that were stable in r²SCAN or might become so, and the hybrid hasn't tested any other charge. The valence-band top is the perfect cell's highest level, moved by r²SCAN's step from its k-point to the true top, and the gap of 2.3 eV is HSE06's by our DFT code.", "As the Fermi level rises through the gap, the defect's charge goes from +3 to +1, then −1. (+3/+1) lies 0.31 eV above the valence-band top and 1.96 eV below the conduction-band bottom. It takes more than one electron at once (negative U), and there the charge +2 lies 0.22 eV higher. (+1/−1) lies 1.26 eV above the valence-band top and 1.01 eV below the conduction-band bottom. It takes more than one electron at once, but there the charge 0 lies 0.02 eV higher, so near that a negative U isn't shown.", "Counting from the valence-band top, the study from r²SCAN's energies, in the same gap, has (+3/+1) at 0.25 eV; (+1/−1) at 1.22 eV.", "At a charge of +3, its 3 nearest Al (at first 2.41 Å away) move about 0.55 Å outwards, and its nearest Zn (at first 2.42 Å away) moves about 0.65 Å outwards. At a charge of +1, its 3 nearest Al (at first 2.41 Å away) move about 0.25 Å inwards, and its nearest Zn (at first 2.42 Å away) moves about 0.65 Å outwards. At a charge of −1, one Zn atom nearby moves 1.1 Å, and then has 2 S at 2.50 Å and 1 Al at 2.55 Å.", "The study in r²SCAN has these doubts, which the hybrid hasn't tested. With the Fermi level at the valence-band top, S on As's site and a distant vacancy of S together cost 1.7 eV less, so there this vacancy may turn into such a pair."]}, "run_times": {"this_property": ["Our DFT code, r²SCAN single point (4 atoms, 108 k-points): 5 s on 4 vCPUs (AMD EPYC).", "Our DFT code, HSE06 single point (4 atoms, 108 k-points): 8 s on 16 vCPUs (AMD EPYC).", "Our DFT code, r²SCAN single point with band energies (4 atoms, 256 k-points, bands at 4 k-points): 6 s on 4 vCPUs (AMD EPYC).", "Our DFT code, r²SCAN DFPT Γ-point phonons, permittivity and Born charges with their ground state (4 atoms, 196 k-points, further k-points of its own for the field's response): 27 s on 4 vCPUs (AMD EPYC).", "pydefect, finite-size charge corrections, 28 runs: 2 to 3 s each on 4 vCPUs, summing to 69 s.", "Its runs, timed or not, include those on the perfect crystal, and the semilocal search for the defect's structures."]}}